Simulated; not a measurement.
{"formula": "RaCaAs2", "space_group": "P-6m2", "property": "relaxed structure and formation energy", "method": {"name": "r²SCAN+rVV10", "program": "dft", "known_error": "On compounds with a large volume per atom in our tests, it missed measured formation enthalpies by 0.06 eV per atom and volumes by 1.7% on average."}, "notes": ["A learned potential took the relaxation's first steps, and DFT finished it. No distortion of lower symmetry was looked for, except any that an order of spins or orbitals brings, so the crystal may be unstable against one.", "The values with spin–orbit coupling rest on a further run, with no atom moved. All the others leave it out.", "The hull is built from a list of measured and predicted phases of these elements, in the same method. Most of those were relaxed by a learned potential and then loosely by DFT, which in a few left the potential's cell as it was.", "The formation energy is relative to bcc Ra, fcc Ca and grey As.", "Our list of phases has no other structure of this formula, so none was compared.", "Nearly all the compounds of Ra from which the hull is built are copies of like elements' compounds, so a missing competing phase is likelier than usual.", "Radium has no stable isotope, so this crystal is radioactive."], "caution": "Some of these results are doubtful; see the notes after them.", "structure": {"cell": {"a": 4.795, "c": 6.561}, "sites": [["Ra", "1a", 0, 0, 0], ["Ca", "1d", "1/3", "2/3", 0.5], ["As", "2i", "2/3", "1/3", 0.3086]], "relaxed_in": "r²SCAN+rVV10", "before_relaxation": {"source": "a guess, made by putting other elements into another crystal's structure, with its cell estimated from like compounds, by learned potentials and a fit to DFT's volumes", "space_group": "P-6m2", "cell": {"a": 4.849, "c": 6.57}, "sites": [["Ra", "1a", 0, 0, 0], ["Ca", "1d", "1/3", "2/3", 0.5], ["As", "2i", "2/3", "1/3", 0.3109]]}}, "values": {"formation_energy_eV_per_atom": -1.213, "energy_above_hull_meV_per_atom": 11, "cohesive_energy_eV_per_atom": 3.72, "band_gap_eV": 0.0, "states_at_fermi_level_per_eV_per_atom": 0.016, "unenhanced_sommerfeld_coefficient_mJ_per_K2_per_mol_of_atoms": 0.04, "density_g_per_cm3": 5.29, "volume_Å3_per_atom": 32.66, "magnetic_order": "none", "formation_energy_with_spin_orbit_eV_per_atom": -1.216, "band_gap_with_spin_orbit_eV": 0.0, "states_at_fermi_level_with_spin_orbit_per_eV_per_atom": 0.019, "dimensions_of_bonding": 3, "is_polar": false, "nearest_neighbours_Å": {"As–As": 2.51, "Ca–As": 3.04, "Ra–As": 3.43}, "neighbours": {"Ra": "6 As at 3.43 Å [RaAs₆ trigonal prism]", "Ca": "6 As at 3.04 Å", "As": "1 As at 2.51 Å, 3 Ca at 3.04 Å and 3 Ra at 3.43 Å"}, "lowest_mixture_of_other_formulas": [{"formula": "Ca5As4", "space_group": "Cmce", "share_of_atoms": 0.45, "formation_energy_eV_per_atom": -1.366, "structure_is_by_analogy": true}, {"formula": "Ra3As4", "space_group": "Fdd2", "share_of_atoms": 0.438, "formation_energy_eV_per_atom": -1.081, "structure_is_by_analogy": true}, {"formula": "Ra5As4", "space_group": "Cmce", "share_of_atoms": 0.113, "formation_energy_eV_per_atom": -1.208, "structure_is_by_analogy": true}], "energy_above_that_mixture_meV_per_atom": 11}, "notes_on_the_results": {"notes": ["The states at the Fermi level are averaged over about 0.1 eV. The mesh of k-points doesn't resolve so few, so they and the Sommerfeld coefficient are only rough.", "Through its 6 As, Ra shares edges with 6 Ra and 6 Ca, and corners with 6 Ca. Through its 6 As, Ca shares edges with 6 Ra and 6 Ca, and corners with 6 Ra.", "The relaxed crystal is itself among the listed phases, one built by analogy with a form of BaCaAs₂.", "No moments survive from a start with parallel spins.", "Any gap is under 0.05 eV, as the valence and conduction bands touch or nearly do. They are at most 0.03 eV apart.", "With spin–orbit coupling it has no gap, as the valence and conduction bands overlap by at least 0.04 eV.", "Its bands, in r²SCAN+rVV10, touch or overlap only slightly, and that functional can close a real gap."]}, "run_times": {"relaxation_and_ground_state": ["The learned potential PET-MAD, first guess at the structure, which DFT may not use (4 atoms): 12 s on 4 vCPUs (AMD EPYC).", "r²SCAN+rVV10 single point, 3 runs (4 atoms): from 11 s (384 k-points, light settings) to 32 s (384 k-points, spin-polarised, light settings) on 4 vCPUs (Intel Xeon), summing to 74 s.", "r²SCAN+rVV10 relaxation (4 atoms, 384 k-points, 4 steps): 60 s on 4 vCPUs (Intel Xeon).", "r²SCAN+rVV10 relaxation (4 atoms, 1,960 k-points, 3 steps): 41 s on 16 vCPUs (AMD EPYC).", "r²SCAN+rVV10 single point with band energies, 2 runs (4 atoms, 384 k-points): 20 s (bands at 6 k-points) and 51 s (bands at 152 k-points) on 4 vCPUs (Intel Xeon).", "r²SCAN+rVV10 single point with band energies (4 atoms, 384 k-points, bands at 444 k-points): 12 s on 16 vCPUs (AMD EPYC).", "r²SCAN+rVV10 single point with density of states (4 atoms, 1,296 k-points): 40 s on 4 vCPUs (Intel Xeon).", "r²SCAN+rVV10+SOC single point with density of states (4 atoms, 1,296 k-points): 46 s on 16 vCPUs (Intel Xeon).", "r²SCAN+rVV10+SOC single point with band energies (4 atoms, 1,296 k-points, bands at 9 k-points): 47 s on 16 vCPUs (Intel Xeon).", "Together these used 56 vCPU-minutes."]}}